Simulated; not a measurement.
{"formula": "AuInS", "space_group": "P2_1/c", "property": "point defect", "of": {"defect": "Sn on In's site"}, "method": {"name": "r²SCAN supercell at one k-point, searched from several starting structures in PBEsol, corrected for its size, and set against HSE06's band edges", "program": "VASP 6.6.1, with our DFT code for the band edges and the permittivity, and pydefect 0.10.1 for the correction"}, "notes": ["Charges from +1 to −1 were calculated, in a supercell of 48 atoms whose images lie 9.9 Å apart. There, at one mean-value k-point, away from Γ, VASP relaxed eleven defect structures with PBEsol, and then, with r²SCAN, the best at each charge that the defect held. A relaxation stops, often at its first step in the second functional, once it is predicted to gain under 4 meV more in the first or 8 meV in the second, and that gain is counted. One that runs out of steps may have up to 50 meV left. The size correction (after Kumagai and Oba) uses a static permittivity of 12 to 25 by axis.", "Only the nearest neighbours are listed, so longer bonds may be left out.", "The remaining notes are on the crystal's structure and ground state.", "The gap in r²SCAN is typically 20 to 30% too narrow, by our tests."], "caution": "Some of these results are doubtful; see the notes after them.", "values": {"host_band_gap_eV": 1.39, "stable_charges": [1, 0], "transition_levels": [{"charges": "+1/0", "above_valence_band_eV": 1.37, "below_conduction_band_eV": 0.02, "kind": "shallow donor"}], "formation_energy_with_fermi_level_at_valence_band_top_eV": {"+1": -0.67, "0": 0.7}, "formation_energy_with_fermi_level_in_mid_gap_eV": 0.03, "growth_for_these_energies": {"favours_the_defect": "most", "chemical_potentials_from_elements_at_0_K_eV": {"Sn": -0.29, "In": -0.56}, "in_equilibrium_with": ["the phases into which the crystal would decompose, in its place", "solid AuIn from our own calculations", "solid Au₂InSn from Alexandria"]}}, "structure": {"cell": {"a": 6.608, "b": 6.419, "c": 7.206, "beta": 114.58}, "sites": [["Au", "4e", 0.2342, 0.2417, 0.2561], ["In", "4e", 0.3674, 0.6139, 0.1963], ["S", "4e", 0.1397, 0.6263, 0.8017]], "relaxed_in": "r²SCAN", "starting_structure": "a calculated one from the Alexandria database"}, "ground_state": {"method": "r²SCAN", "program": "our DFT code", "energy_above_hull_meV_per_atom": 42, "magnetic_order": "none"}, "notes_on_the_results": {"notes": ["Aligned by the mean electrostatic potential, HSE06's valence-band top lies 0.21 eV below r²SCAN's, and its conduction-band bottom 0.05 eV above r²SCAN's, whose gap is 1.13 eV with the supercell's settings. These values leave out spin–orbit coupling, which hardly changes the ground state's gap. Unless it is said below, a deep level stays put while those edges move, so its depth changes by that edge's shift.", "The level (+1/0) is shallow: no deeper state of its electron was found by a search that began in PBEsol, and a hydrogen-like model with a calculated band mass of 0.41 free-electron masses binds it by roughly 0.018 eV.", "At a charge of +1, it has 2 S at 2.50 to 2.53 Å and 2 Au at 2.62 Å, where In had 2 S at 2.56 to 2.61 Å and 2 Au at 2.64 Å.", "These energies put the crystal 42 meV per atom above its competing phases of other formulas, so it is taken as level with them, which narrows the chemical potentials' range or fixes them.", "With the Fermi level at the valence-band top, the formation energy is 2.20 eV at a charge of −1. By these runs that charge is never stable, and in a larger cell the defect may not keep it.", "With the Fermi level less than 0.67 eV above the valence-band top its energy is below zero, so it would form until it had pushed the Fermi level back."], "on_the_method": {"known_error": "Twenty donors' levels were 0.15 eV from measured ones on average, but the seven deeper than 0.1 eV were 0.4 off and the worst 1.4; formation energies were 0.5 eV off for Schottky and Frenkel pairs, nearly all in halides, and a like calculation of neutral oxygen vacancies was 0.8 eV off."}}, "run_times": {"this_property": ["Our DFT code, r²SCAN single point (12 atoms, 36 k-points): 12 s on 4 vCPUs (Intel Xeon).", "Our DFT code, HSE06 single point with band energies (12 atoms, 64 k-points, bands at 7 k-points): 3.3 min on 16 vCPUs (AMD EPYC).", "Our DFT code, r²SCAN single point with band energies (12 atoms, 80 k-points, bands at 4 k-points): 20 s on 4 vCPUs (Intel Xeon).", "Our DFT code, r²SCAN DFPT Γ-point phonons, permittivity and Born charges with their ground state (12 atoms, 90 k-points, 7×7×7 k-mesh for the density and further k-points of its own for the field's response): 2.1 min on 16 vCPUs (AMD EPYC).", "pydefect, finite-size charge corrections, 11 runs: 2 s each on 4 vCPUs (AMD EPYC), summing to 22 s.", "Its runs, timed or not, include those on the perfect crystal, and any on an element, but not those behind its hull of competing phases."]}}